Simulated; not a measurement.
{"formula": "La2CoGaSn", "space_group": "P4/mmm", "property": "Mössbauer parameters", "of": {"nucleus": "119Sn"}, "method": {"name": "r²SCAN", "program": "dft", "known_error": "In our tests its isomer shifts missed 27 measured ones by 0.12 mm/s on average, and its splittings were typically a quarter off, and too large for tin(II)."}, "notes": ["The parameters are for atoms at rest. Velocities are for the γ ray of 23.87 keV. The splitting has the sign of eQVzz, for the excited level's tabulated quadrupole moment Q of −132 mb (Stone, IAEA, INDC(NDS)-0833, 2021).", "The isomer shift is against CaSnO₃ or SnO₂, from the density at the nucleus by a straight line that is fitted to the measured shifts of 27 sites. How well it ranks similar crystals hasn't been tested.", "Spin–orbit coupling is left out, which can move the gradients at and beside Sn. In our tests it moved some heavy elements' by next to nothing, and Bi's in Bi₂Se₃ by over half.", "The remaining notes are on the crystal's structure and ground state.", "r²SCAN puts the magnetic metals Cr, Fe and Co too low in energy beside many of their compounds, so one that has been made can seem unstable, most of all where that element is among its competing phases."], "values": {"sites": {"Sn": {"isomer_shift_mm_per_s": 2.06, "quadrupole_splitting_mm_per_s": 0.83, "Vzz_1e21_V_per_m2": -10.0, "asymmetry": 0, "Vzz_axis": "along c"}}}, "structure": {"cell": {"a": 5.244, "c": 4.643}, "sites": [["La", "2e", 0, 0.5, 0.5], ["Co", "1b", 0, 0, 0.5], ["Ga", "1a", 0, 0, 0], ["Sn", "1c", 0.5, 0.5, 0]], "relaxed_in": "r²SCAN", "starting_structure": "a calculated one from the Alexandria database"}, "ground_state": {"method": "r²SCAN", "program": "dft", "energy_above_hull_meV_per_atom": 162, "magnetic_order": "none"}, "notes_on_the_results": {"notes": ["By Löwdin's projections, Sn's valence shell holds 1.45 s and 2.95 p electrons, of which the p orbital along the axis of Vzz holds 1.06 electrons, and the two across it 0.95 each on average. These counts move charge from anions to cations, so they compare only between sites with like neighbours, and to about 0.03 electron. In our tests an imbalance of under 0.2 electron followed the gradient poorly. In a few test crystals an s electron was worth about +3.6 mm/s of shift, and a p electron −0.4."]}, "run_times": {"this_property": ["r²SCAN single point with electric field gradients, 2 runs (5 atoms): 25 s (1,458 k-points) and 41 s (2,904 k-points) on 4 vCPUs (AMD EPYC).", "r²SCAN single point (5 atoms, 686 k-points): 19 s on 4 vCPUs (AMD EPYC).", "Together these used 5.7 vCPU-minutes."]}}